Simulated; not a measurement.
{"formula": "Sc6PdCu2", "space_group": "Immm", "property": "orbital make-up of the electronic states", "method": {"name": "r²SCAN, with Löwdin's projections of the states", "program": "our DFT code", "known_error": "In our tests on 61 crystals, our DFT code and VASP agreed within 0.05 eV on a centre and 1 point on a share nine times in ten, but another choice of orbitals often changes a share by 10 to 60% of itself, and typically moves a centre by 0.1 eV, or by 0.3 for an early metal's d and 0.7 for a metal's p."}, "notes": ["Our DFT code projects the states on free atoms' orbitals, made orthogonal by Löwdin's method, and our own script averages over energy, so counts and shares are approximate.", "A shell's centre is the mean energy of the middle 80% of its filled states, over all its element's atoms, and its marks are the means around their 10% and 90% points. Its count includes its share of the bonds, so a formally empty shell has one too.", "Energies are from the Fermi level, and states are counted down to −12 eV, or −17 for Sc 3d. A shell may have gaps between its marks, so its centre is a mean and needn't be a level. Weight in a distant band can pull a mark far out, and the centre too.", "Densities of states are of both spins, and are converged to about 5%, except beside narrow peaks and in dips. Those at the Fermi level are averaged over about 0.1 eV, so beside a steep edge they take in its tail.", "The rest of the states lies in shells that aren't named, such as most elements' outer s, or in no orbital, as between the atoms. Most metals' empty p shells aren't projected on, so their neighbours' counts and shares take in part of that weight.", "The d shell of Sc is wide enough to take in part of the neighbours' states, so its weight in the filled states and at the Fermi level can be too high."], "caution": "The crystal's structure or ground state is in some doubt; see the notes after the results.", "values": {"filled_shells": {"Sc 3d": {"electrons_per_atom": 1.9, "centre_eV": -1.33, "lower_mark_eV": -3.8, "upper_mark_eV": -0.2}, "Pd 4d": {"electrons_per_atom": 9.3, "centre_eV": -3.61, "lower_mark_eV": -4.1, "upper_mark_eV": -3.0}, "Cu 3d": {"electrons_per_atom": 9.7, "centre_eV": -3.59, "lower_mark_eV": -4.1, "upper_mark_eV": -2.9}}, "states_at_the_fermi_level_per_eV_per_atom": 0.86, "mean_states_per_eV_per_atom_in_ranges_from_the_fermi_level": {"−1.5 to 0 eV": 0.77, "−0.3 to 0 eV": 0.97, "0 to 0.3 eV": 0.79, "0 to 1.5 eV": 1.28}, "shares_at_the_fermi_level_percent": {"Sc 3d": 70, "Cu 3d": 2, "Pd 4d": 1, "the rest": 26}, "states_at_the_fermi_level_per_eV_per_atom_of_its_element": {"Sc 3d": 0.9, "Pd 4d": 0.12, "Cu 3d": 0.087}}, "structure": {"cell": {"a": 8.8, "b": 8.899, "c": 9.128}, "sites": [["Sc", "8l", 0, 0.3254, 0.284], ["Sc", "8m", 0.1806, 0, 0.2676], ["Sc", "8n", 0.1971, 0.2491, 0], ["Pd", "2a", 0, 0, 0], ["Pd", "2d", 0.5, 0, 0.5], ["Cu", "4e", 0.3598, 0, 0], ["Cu", "4h", 0, 0.129, 0.5]], "relaxed_in": "r²SCAN", "starting_structure": "a calculated one from the Alexandria database"}, "ground_state": {"method": "r²SCAN", "program": "our DFT code", "energy_above_hull_meV_per_atom": 49, "magnetic_order": "ferromagnetic", "kind_of_order_is_decided_in_this_method": false}, "notes_on_the_results": {"notes": ["Within 1.5 eV of the Fermi level the density of states, per eV and atom and averaged over about 0.1 eV, is highest (1.89) at +0.80 eV. Within 1.5 eV of the Fermi level it is lowest (0.35) at −1.40 eV.", "The remaining notes are on the crystal's structure and ground state.", "The magnetic order is undecided, since the lowest states are too close to rank with confidence. DFT often gives a metal weak moments that the real one lacks, so this one's may not be real."]}, "run_times": {"this_property": ["Our DFT code, r²SCAN single point with density of states (18 atoms, 6×6×6 k-mesh, 11×11×11 k-mesh for the density of states, spin-polarised): 2.4 min on 16 vCPUs (AMD EPYC)."]}}